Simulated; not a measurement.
{"formula": "ZnMn2F6", "space_group": "P4_2/mnm", "property": "surface energy and band edges", "of": {"face": "(1 1 0)", "termination": "3 F, with Zn2Mn4F6 at 1.34 Å beneath it as cut"}, "method": {"name": "r²SCAN+U (U = 1.7 eV on Mn) on a slab, with HSE06 for the band edges that are marked so", "program": "dft", "known_error": "Magnets with a gap are untested, and on ten faces of other crystals ionisation energies were on average 0.8 eV too low in r²SCAN and 0.4 eV off in HSE06, and up to 1.7 and 1.1 too low. No slab in those tests had a U."}, "notes": ["The slab was started in the crystal's magnetic order, and no other was tried at the face.", "The band edges are the crystal's own, and leave out the face's states in the gap.", "The moments are sizes, for each element's outermost atoms, however deep those lie. Each is within a sphere whose radius is about 0.4 of its atom's shortest bond, so a change in that bond at the face changes the value by that alone.", "The cut breaks 6.0 Mn–F (2.10 Å) and 3.0 Zn–F (2.03 Å) bonds per nm², for the two new faces together.", "With a U, the d or f electrons at a face may have several states, and no other was sought.", "The slab is bare and stoichiometric. A learned potential (PET-OMat) chose its cut and starting positions, from which r²SCAN+U relaxed it, with its middle held. A reconstruction may have been missed.", "The remaining notes are on the crystal's structure and ground state.", "In our tests on five chlorides and bromides, the gap in r²SCAN with a U was up to 1.5 eV too narrow. We have tested no fluoride, whose gap may be several eV too narrow.", "r²SCAN+U can choose the wrong magnetic order, or give one to a crystal that really has none."], "values": {"surface_energy_J_per_m2": 0.57, "ionisation_energy_eV": 7.11, "electron_affinity_eV": 3.75, "ionisation_energy_hse06_eV": 7.89, "electron_affinity_hse06_eV": 3.32, "gap_at_face_eV": 2.83, "filled_surface_states_above_valence_top_eV": 0.53, "tensile_surface_stress_averaged_over_directions_N_per_m": 0.4, "outer_atoms_move_out_from_slab_middle_A": {"F": -0.04}, "moment_within_spheres_of_topmost_atoms_μB": {"Mn": 4.16}, "their_moment_within_spheres_in_the_crystal_μB": {"Mn": 4.26}}, "structure": {"cell": {"a": 4.827, "c": 9.751}, "sites": [["Zn", "2a", 0, 0, 0], ["Mn", "4e", 0, 0, 0.3337], ["F", "4f", 0.2968, 0.2968, 0], ["F", "8j", 0.3077, 0.3077, 0.3392]], "relaxed_in": "r²SCAN+U (U = 1.7 eV on Mn)", "starting_structure": "a calculated one from the Alexandria database", "slab": {"atoms": 90, "thickness_A": 17.1, "surface_cell": {"a": 6.83, "b": 9.75, "gamma": 90.0}}}, "ground_state": {"method": "r²SCAN+U", "program": "dft", "energy_above_hull_meV_per_atom": 3, "magnetic_order": "antiferromagnetic"}, "run_times": {"this_property": ["The learned potential PET-OMat, first guess at the structure, which DFT may not use (18 atoms): 9 s on 4 vCPUs (AMD EPYC).", "The learned potential PET-OMat, screening and relaxations of candidate slabs, 4 runs: from 37 s (at most 96 atoms, 1 face) to 4.8 min (at most 96 atoms, 12 faces) on 16 vCPUs, summing to 8.3 min.", "r²SCAN+U relaxation in a fixed cell, 8 runs (spin-polarised, cell with vacuum): from 31 s (36 atoms, 16 k-points, 4 steps) to 2.8 min (108 atoms, 8 k-points, 4 steps) on 16 vCPUs (Intel Xeon), summing to 11 min.", "r²SCAN+U single point, 13 runs (spin-polarised): from 25 s (54 atoms, 6 k-points, cell with vacuum) to 5.2 min (108 atoms, 15 k-points, cell with vacuum) on 16 vCPUs, summing to 17 min.", "r²SCAN+U single point, 4 runs (spin-polarised): from 17 s (18 atoms, 75 k-points) to 63 s (36 atoms, 9 k-points, cell with vacuum) on 4 vCPUs (Intel Xeon), summing to 2.4 min.", "r²SCAN+U single point with band energies, 4 runs (spin-polarised, cell with vacuum): from 76 s (54 atoms, 25 k-points, bands at 24 k-points) to 9.2 min (90 atoms, 15 k-points, bands at 22 k-points) on 16 vCPUs (Intel Xeon), summing to 20 min.", "r²SCAN+U single point with band energies, 2 runs (18 atoms, bands at 1 k-point, spin-polarised): 13 s (32 k-points) and 18 s (75 k-points) on 4 vCPUs (Intel Xeon).", "HSE06 single point with band energies (18 atoms, 32 k-points, bands at 1 k-point, spin-polarised): 53 s on 16 vCPUs (AMD EPYC).", "HSE06 single point, 4 runs (spin-polarised, cell with vacuum): from 2.2 min (36 atoms, 9 k-points) to 6.4 min (72 atoms, 6 k-points) on 16 vCPUs (Intel Xeon), summing to 17 min.", "Together these used 20 vCPU-hours.", "These runs were for 4 cuts of its faces together."]}}